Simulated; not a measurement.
{"formula": "TiPd6Al", "space_group": "P4/mmm", "property": "relaxed structure and formation energy", "method": {"name": "r²SCAN", "program": "dft", "known_error": "On alloys and other crystals with few anions or none in our tests, it missed measured formation enthalpies by 0.05 eV per atom and volumes by 1.5% on average. Its competing phases and elements may have used any of our builds. Put on one zero, their energies agreed within 0.13 meV per atom in nine of ten, but about one magnetic run in fifty ended in another state."}, "notes": ["A learned potential took the relaxation's first steps, and DFT finished it. No distortion of lower symmetry was looked for, except any that an order of spins or orbitals brings, so the crystal may be unstable against one.", "The hull is built from a list of measured and predicted phases of these elements, in the same method. Most of those were relaxed by a learned potential and then loosely by DFT, which in a few left the potential's cell as it was.", "In our tests the cohesive energies of 22 transition metals missed by 0.4 eV per atom on average, and a compound carries its elements' errors in proportion.", "The states at the Fermi level are averaged over about 0.1 eV.", "A label such as Pd1 counts that element's sites, in the structure's order.", "The formation energy is relative to ω-Ti (lower in r²SCAN than its usual form), fcc Pd (ferromagnetic in r²SCAN, unlike the real metal; the moments lower that metal by about 10 meV per Pd atom) and fcc Al.", "Our list of phases has no other structure of this formula, so none was compared."], "structure": {"cell": {"a": 3.895, "c": 7.714}, "sites": [["Ti", "1a", 0, 0, 0], ["Pd", "1c", 0.5, 0.5, 0], ["Pd", "1d", 0.5, 0.5, 0.5], ["Pd", "4i", 0, 0.5, 0.2498], ["Al", "1b", 0, 0, 0.5]], "relaxed_in": "r²SCAN", "before_relaxation": {"source": "a calculated one from the Alexandria database", "space_group": "P4/mmm", "cell": {"a": 3.926, "c": 7.795}, "sites": [["Ti", "1a", 0, 0, 0], ["Pd", "1c", 0.5, 0.5, 0], ["Pd", "1d", 0.5, 0.5, 0.5], ["Pd", "4i", 0, 0.5, 0.2495], ["Al", "1b", 0, 0, 0.5]]}}, "values": {"formation_energy_eV_per_atom": -0.662, "energy_above_hull_meV_per_atom": 0, "cohesive_energy_eV_per_atom": 4.77, "band_gap_eV": 0.0, "states_at_fermi_level_per_eV_per_atom": 0.4, "unenhanced_sommerfeld_coefficient_mJ_per_K2_per_mol_of_atoms": 0.95, "density_g_per_cm3": 10.12, "volume_Å3_per_atom": 14.62, "magnetic_order": "none", "dimensions_of_bonding": 3, "is_polar": false, "nearest_neighbours_Å": {"Pd–Al": 2.74, "Pd–Pd": 2.74, "Ti–Pd": 2.74}, "neighbours": {"Ti": "12 Pd (8 at 2.74 and 4 at 2.75 Å) [cuboctahedron]", "Pd1": "8 Pd at 2.74 Å and 4 Ti at 2.75 Å [cuboctahedron]", "Pd2": "8 Pd at 2.74 Å and 4 Al at 2.75 Å [cuboctahedron]", "Pd3": "2 Ti at 2.74 Å, 8 Pd (4 at 2.74 and 4 at 2.75 Å) and 2 Al at 2.74 Å [cuboctahedron]", "Al": "12 Pd (8 at 2.74 and 4 at 2.75 Å) [cuboctahedron]"}, "shortest_distances_of_other_pairs_Å": {"Ti–Al": 3.86, "Ti–Ti": 3.89, "Al–Al": 3.89}, "lowest_mixture_of_other_formulas": [{"formula": "Pd2Al", "space_group": "Pnma", "share_of_atoms": 0.375, "formation_energy_eV_per_atom": -0.828, "structure_is_from": "the Materials Project"}, {"formula": "TiPd5", "space_group": "Cmmm", "share_of_atoms": 0.375, "formation_energy_eV_per_atom": -0.491, "structure_is_by_analogy": true}, {"formula": "TiPd3", "space_group": "P6_3/mmc", "share_of_atoms": 0.25, "formation_energy_eV_per_atom": -0.658, "structure_is_from": "the Materials Project"}], "energy_above_that_mixture_meV_per_atom": -2}, "notes_on_the_results": {"notes": ["The relaxed crystal is itself among the listed phases, one built by analogy with a form of TiNi₆Al.", "No lower state came from starting with parallel or opposed spins."]}, "run_times": {"relaxation_and_ground_state": ["The learned potential PET-MAD, first guess at the structure, which DFT may not use (8 atoms): 12 s on 4 vCPUs (Intel Xeon).", "r²SCAN single point, 12 runs: from 8 s (8 atoms, 392 k-points, light settings) to 30 s (16 atoms, 196 k-points, spin-polarised, light settings) on 4 vCPUs (AMD EPYC), summing to 2.8 min.", "r²SCAN single point (16 atoms, 192 k-points, spin-polarised, light settings): 13 s on 16 vCPUs (AMD EPYC).", "r²SCAN relaxation (8 atoms, 300 k-points, 6 steps): 16 s on 4 vCPUs (AMD EPYC).", "r²SCAN single point with band energies (8 atoms, 384 k-points, bands at 175 k-points): 15 s on 4 vCPUs (AMD EPYC).", "Together these used 18 vCPU-minutes."]}}